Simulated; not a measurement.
{"formula": "C15H10ClFO3S", "space_group": "P-1", "property": "electric field gradients and quadrupole couplings", "method": {"name": "r²SCAN+rVV10", "program": "dft", "known_error": "In our tests on 74 crystals, 83 quadrupole couplings of various elements lay typically 10% from the measured ones, and within 25% four times in five, though small ones can be far off."}, "notes": ["The gradients are for atoms at rest. Vzz is the tensor's principal value of largest size. A coupling is the size of eQVzz/h, for the isotope's tabulated quadrupole moment Q (Stone, IAEA, INDC(NDS)-0833, 2021). A site's number counts its element's sites in the structure's order.", "Our tests had no ²H. Where water or a CH₃, NH₃ or NH₄ group turns, a measured coupling is an average, and can be far smaller.", "The remaining notes are on the crystal's structure and ground state.", "In a crystal of molecules, the gap in r²SCAN+rVV10 was typically 35 to 45% narrower than by G₀W₀ in our tests."], "caution": "Some of these results are doubtful; see the notes after them.", "structure": {"cell": {"a": 7.304, "b": 8.824, "c": 11.324, "alpha": 70.76, "beta": 79.05, "gamma": 69.35}, "sites": [["C", "2i", 0.0879, 0.3326, 0.3921], ["C", "2i", 0.1129, 0.3809, 0.2621], ["C", "2i", 0.1179, 0.1778, 0.9302], ["C", "2i", 0.1245, 0.1291, 0.8244], ["C", "2i", 0.1958, 0.3607, 0.4661], ["C", "2i", 0.2183, 0.0562, 0.0284], ["C", "2i", 0.2315, 0.9642, 0.8209], ["C", "2i", 0.2536, 0.4603, 0.2038], ["C", "2i", 0.3259, 0.8906, 0.0266], ["C", "2i", 0.3299, 0.9272, 0.2151], ["C", "2i", 0.3317, 0.4444, 0.4073], ["C", "2i", 0.3347, 0.8425, 0.9195], ["C", "2i", 0.3428, 0.9235, 0.3442], ["C", "2i", 0.3608, 0.4928, 0.2771], ["C", "2i", 0.3981, 0.8095, 0.1494], ["H", "2i", 0.0244, 0.3552, 0.209], ["H", "2i", 0.0375, 0.3046, 0.9357], ["H", "2i", 0.0446, 0.2182, 0.7454], ["H", "2i", 0.1737, 0.3202, 0.5673], ["H", "2i", 0.1948, 0.9611, 0.3901], ["H", "2i", 0.2805, 0.4952, 0.1024], ["H", "2i", 0.4147, 0.4708, 0.4631], ["H", "2i", 0.415, 1.0132, 0.3437], ["H", "2i", 0.4128, 0.7155, 0.914], ["H", "2i", 0.4248, 0.798, 0.3975], ["O", "2i", 0.2227, 0.0776, 0.1419], ["O", "2i", 0.3508, 0.418, 0.6964], ["O", "2i", 0.3645, 0.4582, 0.9024], ["S", "2i", 0.4639, 0.4013, 0.7941], ["Cl", "2i", 0.232, 0.9081, 0.6869], ["F", "2i", 0.0468, 0.7454, 0.5505]], "relaxed_in": "r²SCAN+rVV10", "starting_structure": "a measured one from the Crystallography Open Database"}, "values": {"sites": {"C1": {"Vzz_1e21_V_per_m2": -4.56, "asymmetry": 0.65}, "C2": {"Vzz_1e21_V_per_m2": 2.49, "asymmetry": 0.2}, "C3": {"Vzz_1e21_V_per_m2": 2.36, "asymmetry": 0.15}, "C4": {"Vzz_1e21_V_per_m2": 2.07, "asymmetry": 0.24}, "C5": {"Vzz_1e21_V_per_m2": 2.44, "asymmetry": 0.16}, "C6": {"Vzz_1e21_V_per_m2": -3.42, "asymmetry": 0.77}, "C7": {"Vzz_1e21_V_per_m2": -3.29, "asymmetry": 0.9}, "C8": {"Vzz_1e21_V_per_m2": 3.06, "asymmetry": 0.21}, "C9": {"Vzz_1e21_V_per_m2": 1.89, "asymmetry": 0.7}, "C10": {"Vzz_1e21_V_per_m2": -3.78, "asymmetry": 0.2}, "C11": {"Vzz_1e21_V_per_m2": 3.16, "asymmetry": 0.18}, "C12": {"Vzz_1e21_V_per_m2": 2.15, "asymmetry": 0.43}, "C13": {"Vzz_1e21_V_per_m2": 1.31, "asymmetry": 0.32}, "C14": {"Vzz_1e21_V_per_m2": -1.94, "asymmetry": 0.14}, "C15": {"Vzz_1e21_V_per_m2": 1.23, "asymmetry": 0.08}, "H1": {"Vzz_1e21_V_per_m2": 2.87, "asymmetry": 0.07, "isotope": "2H", "quadrupole_coupling_size_MHz": 0.198, "highest_NQR_line_MHz": 0.152}, "H2": {"Vzz_1e21_V_per_m2": 2.93, "asymmetry": 0.06, "isotope": "2H", "quadrupole_coupling_size_MHz": 0.203, "highest_NQR_line_MHz": 0.155}, "H3": {"Vzz_1e21_V_per_m2": 2.92, "asymmetry": 0.07, "isotope": "2H", "quadrupole_coupling_size_MHz": 0.202, "highest_NQR_line_MHz": 0.155}, "H4": {"Vzz_1e21_V_per_m2": 2.92, "asymmetry": 0.06, "isotope": "2H", "quadrupole_coupling_size_MHz": 0.202, "highest_NQR_line_MHz": 0.154}, "H5": {"Vzz_1e21_V_per_m2": 2.74, "asymmetry": 0.04, "isotope": "2H", "quadrupole_coupling_size_MHz": 0.189, "highest_NQR_line_MHz": 0.144}, "H6": {"Vzz_1e21_V_per_m2": 2.76, "asymmetry": 0.06, "isotope": "2H", "quadrupole_coupling_size_MHz": 0.19, "highest_NQR_line_MHz": 0.146}, "H7": {"Vzz_1e21_V_per_m2": 2.97, "asymmetry": 0.04, "isotope": "2H", "quadrupole_coupling_size_MHz": 0.205, "highest_NQR_line_MHz": 0.156}, "H8": {"Vzz_1e21_V_per_m2": 2.74, "asymmetry": 0.03, "isotope": "2H", "quadrupole_coupling_size_MHz": 0.189, "highest_NQR_line_MHz": 0.144}, "H9": {"Vzz_1e21_V_per_m2": 2.87, "asymmetry": 0.07, "isotope": "2H", "quadrupole_coupling_size_MHz": 0.198, "highest_NQR_line_MHz": 0.152}, "H10": {"Vzz_1e21_V_per_m2": 2.85, "asymmetry": 0.04, "isotope": "2H", "quadrupole_coupling_size_MHz": 0.197, "highest_NQR_line_MHz": 0.15}, "O1": {"Vzz_1e21_V_per_m2": 14.2, "asymmetry": 0.26, "isotope": "17O", "quadrupole_coupling_size_MHz": 8.77, "highest_NQR_line_MHz": 2.59}, "O2": {"Vzz_1e21_V_per_m2": 11.9, "asymmetry": 0.24, "isotope": "17O", "quadrupole_coupling_size_MHz": 7.39, "highest_NQR_line_MHz": 2.19}, "O3": {"Vzz_1e21_V_per_m2": 12.0, "asymmetry": 0.24, "isotope": "17O", "quadrupole_coupling_size_MHz": 7.41, "highest_NQR_line_MHz": 2.2}, "S": {"Vzz_1e21_V_per_m2": 1.38, "asymmetry": 0.43, "isotope": "33S", "quadrupole_coupling_size_MHz": 2.31, "highest_NQR_line_MHz": 1.19}, "Cl": {"Vzz_1e21_V_per_m2": 35.1, "asymmetry": 0.1, "Vzz_axis": "towards a neighbouring C", "isotope": "35Cl", "quadrupole_coupling_size_MHz": 69.4, "highest_NQR_line_MHz": 34.8}, "F": {"Vzz_1e21_V_per_m2": 27.3, "asymmetry": 0.22}}}, "ground_state": {"method": "r²SCAN+rVV10", "program": "dft", "energy_above_hull_meV_per_atom": 278, "magnetic_order": "none"}, "notes_on_the_results": {"notes": ["By Löwdin's projections, Cl's p orbital along the axis of Vzz holds 1.28 electrons, and the two across it 1.94 each on average. These counts move charge from anions to cations, so they compare only between sites with like neighbours, and to about 0.03 electron. In our tests such counts followed large changes of a gradient, but not always those of about 10%.", "Where the asymmetry is near 1, Vzz's sign and axis say little."]}, "run_times": {"this_property": ["r²SCAN+rVV10 single point with electric field gradients (62 atoms, 60 k-points): 20 s on 16 vCPUs (AMD EPYC).", "r²SCAN+rVV10 single point (62 atoms, 60 k-points): 60 s on 16 vCPUs (Intel Xeon).", "Together these used 21 vCPU-minutes."]}}